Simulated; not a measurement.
{"formula": "Ba2Cu3O5", "space_group": "Immm", "property": "phonon spectrum", "method": {"name": "harmonic phonons by finite displacements in r²SCAN", "program": "The DFT code for the forces and phonopy 4.13 for the interpolation, with our own scripts for the force constants and sums", "known_error": "In our tests on crystals that r²SCAN makes magnetic metals, the highest optical frequency at Γ, without any longitudinal shift, was typically 4% from the measured one and at worst 19% (12 crystals), but it gave a stable ferromagnet (hcp Co) a large imaginary mode in two programs."}, "notes": ["The force constants are from frozen waves at 6 distinct wavevectors, on a superlattice that is at least 7 Å across.", "Its magnetic state has less symmetry than its space group, as has any distortion that comes with it, which can split modes, and where it makes two kinds of one named point, the softer is listed.", "The electrons are smeared by 0.15 eV, which weakens any anomaly that comes from the Fermi surface.", "On a superlattice under 10 Å across the displacements may be off by 5% or more, since it has few of the long waves on which they rest.", "The sums over the modes are given whether or not the crystal survives to each temperature, and leave out anharmonicity, thermal expansion, the electrons' part and the spins' part.", "The k-points can move a metal's low modes far: in our tests a denser mesh raised one by half in one metal, and made a large imaginary one real in another.", "The spectrum is that of this magnetic state, and weak moments that the real metal lacks could hide an instability.", "An instability that the Fermi surface causes between the calculated wavevectors could be missed, as could a weak one to a uniform strain.", "The Debye temperature is that of a Debye spectrum with the same mean frequency, and can lie far from the usual one, which rests on the sound waves.", "The dispersion's lines are in the reciprocal axes of the conventional cell, and run from Γ up to the wave that doubles the primitive cell. A point with * is interpolated, which is least sure for the lowest branches, and can make a real mode imaginary. On a superlattice under 10 Å across, a low mode with * can be off by half or more, as one was in our test of HfVGe. The moments make some equivalent directions unlike. Each line is only one of those, and its indices don't say which.", "Wavevectors q are in the reciprocal axes of the conventional cell.", "The remaining notes are on the crystal's structure and ground state.", "Without a U, r²SCAN can turn an insulating oxide or halide with moments into a metal.", "r²SCAN can give a metal moments that are too large, or that the real one lacks, and can choose the wrong order."], "caution": "Some of these results are doubtful; see the notes after them.", "structure": {"cell": {"a": 3.775, "b": 3.98, "c": 18.369}, "sites": [["Ba", "4i", 0, 0, 0.3907], ["Cu", "2a", 0, 0, 0], ["Cu", "4i", 0, 0, 0.2216], ["O", "2d", 0.5, 0, 0.5], ["O", "4i", 0, 0, 0.103], ["O", "4j", 0.5, 0, 0.2547]], "relaxed_in": "r²SCAN", "starting_structure": "a calculated one from the Open Quantum Materials Database"}, "values": {"has_imaginary_modes": false, "highest_frequency_cm-1": 520, "optical_frequencies_at_gamma_cm-1": [64, 73, 76, 78, 119, 129, 140, 153, 158, 173, 175, 186, 189, 200, 204, 280, 286, 289, 317, 366, 368, 441, 443, 449, 474, 514, 520], "frequencies_at_zone_boundary_cm-1": {"q = (0, 0, 1)": [35, 35, 43, 53, 72, 80, 88, 91, 140, 143, 153, 158, 173, 182, 188, 189, 195, 207, 280, 280, 289, 318, 365, 368, 442, 449, 452, 474, 514, 516], "q = (0, 1/2, 1/2)": [73, 78, 79, 91, 115, 116, 123, 143, 147, 152, 164, 204, 212, 217, 221, 222, 229, 236, 237, 246, 278, 296, 352, 366, 407, 439, 456, 465, 474, 504], "q = (1/2, 1/2, 0)": [75, 82, 90, 97, 114, 120, 140, 143, 147, 148, 158, 201, 205, 212, 229, 243, 251, 263, 264, 279, 280, 289, 290, 296, 332, 371, 438, 477, 501, 514], "q = (1/2, 0, 1/2)": [78, 80, 82, 84, 109, 110, 112, 141, 148, 151, 156, 158, 176, 200, 203, 252, 280, 282, 323, 323, 340, 341, 370, 416, 416, 430, 448, 451, 459, 510]}, "dispersion_cm-1": {"(ζ, 0, 0)": {"ζ = 0": [0, 0, 0, 64, 73, 76, 78, 119, 129, 140, 153, 158, 173, 175, 186, 189, 200, 204, 280, 286, 289, 317, 366, 368, 441, 443, 449, 474, 514, 520], "ζ = 1/2*": [78, 80, 82, 84, 107, 112, 113, 141, 144, 154, 156, 158, 176, 198, 205, 252, 281, 282, 323, 323, 340, 341, 369, 416, 416, 430, 447, 451, 460, 510], "ζ = 1": [35, 35, 43, 53, 72, 80, 88, 91, 140, 143, 153, 158, 173, 182, 188, 189, 195, 207, 280, 280, 289, 318, 365, 368, 442, 449, 452, 474, 514, 516]}, "(0, ζ, 0)": {"ζ = 0": [0, 0, 0, 64, 73, 76, 78, 119, 129, 140, 153, 158, 173, 175, 186, 189, 200, 204, 280, 286, 289, 317, 366, 368, 441, 443, 449, 474, 514, 520], "ζ = 1/2*": [73, 78, 78, 92, 113, 120, 121, 143, 146, 153, 164, 206, 212, 215, 220, 224, 227, 236, 238, 246, 278, 296, 354, 365, 407, 439, 456, 465, 474, 504], "ζ = 1": [35, 35, 43, 53, 72, 80, 88, 91, 140, 143, 153, 158, 173, 182, 188, 189, 195, 207, 280, 280, 289, 318, 365, 368, 442, 449, 452, 474, 514, 516]}, "(0, 0, ζ)": {"ζ = 0": [0, 0, 0, 64, 73, 76, 78, 119, 129, 140, 153, 158, 173, 175, 186, 189, 200, 204, 280, 286, 289, 317, 366, 368, 441, 443, 449, 474, 514, 520], "ζ = 1/2*": [20, 21, 43, 55, 64, 78, 85, 109, 137, 140, 153, 159, 173, 177, 187, 189, 197, 206, 280, 283, 289, 317, 365, 368, 443, 446, 449, 474, 514, 518], "ζ = 1": [35, 35, 43, 53, 72, 80, 88, 91, 140, 143, 153, 158, 173, 182, 188, 189, 195, 207, 280, 280, 289, 318, 365, 368, 442, 449, 452, 474, 514, 516]}}, "density_of_states": {"bin_width_cm-1": 40, "percent_of_modes": [1, 7, 16, 10, 11, 12, 8, 6, 7, 5, 4, 7, 6]}, "mean_frequency_cm-1": 244, "mean_frequency_by_element_cm-1": {"Ba": 104, "Cu": 194, "O": 330}, "debye_temperature_of_the_mean_frequency_K": 468, "widest_gap_cm-1": 0, "zero_point_energy_meV_per_atom": 45.4, "vibrational_free_energy_meV_per_atom": {"50 K": 45, "100 K": 42, "200 K": 28, "298 K": 5, "600 K": -107, "1000 K": -313}, "vibrational_entropy_J_per_K_mol_atoms": {"50 K": 2.3, "100 K": 8.0, "200 K": 18.7, "298 K": 26.9, "600 K": 43.1, "1000 K": 55.5}, "isochoric_heat_capacity_J_per_K_mol_atoms": {"50 K": 5.0, "100 K": 11.7, "200 K": 19.0, "298 K": 21.8, "600 K": 24.1, "1000 K": 24.6}, "isochoric_specific_heat_at_298_K_J_per_g_K": 0.399, "mean_on_site_force_constant_N_per_m": {"Ba": 98, "Cu": 176, "O": 115}, "rms_displacement_along_one_axis_at_298_K_Å": {"Ba": 0.085, "Cu": 0.083, "O": 0.098}, "rms_displacement_along_one_axis_at_0_K_Å": {"Ba": 0.037, "Cu": 0.042, "O": 0.062}, "rms_displacement_by_axis_at_298_K_Å": {"Ba": {"a": 0.083, "b": 0.084, "c": 0.089}, "Cu": {"a": 0.083, "b": 0.076, "c": 0.089}, "O": {"a": 0.097, "b": 0.087, "c": 0.108}}}, "ground_state": {"method": "r²SCAN", "program": "dft", "energy_above_hull_meV_per_atom": 53, "magnetic_order": "antiferromagnetic"}, "notes_on_the_results": {"notes": ["The zone's boundary is listed only where a wave doubles the cell. The softest mode there has 72% of its kinetic energy on Ba, 17% on Cu and 11% on O, and moves the atoms mostly along b.", "The spectrum has no gap wider than 6 cm⁻¹.", "It's calculated as a metal, without LO–TO splitting, so if the real crystal has a gap, the top of each band of modes may be too low.", "The forces are those of its calculated antiferromagnetic order at 0 K.", "The remaining notes are on the crystal's structure and ground state.", "Another structure of this formula, one built by analogy in space group Cmmm, lies 24 meV per atom below the crystal."]}, "run_times": {"this_property": ["r²SCAN single point, 90 runs (spin-polarised): from 40 s (20 atoms, 240 k-points) to 5.7 min (40 atoms, 120 k-points) on 16 vCPUs, summing to 3.9 h.", "phonopy, phonon spectrum and thermal properties from given force constants (10 atoms): 2 s on 4 vCPUs (AMD EPYC).", "phonopy, phonon density of states from given force constants (10 atoms): 1 s on 4 vCPUs (AMD EPYC).", "phonopy, phonon dispersion from given force constants (10 atoms): 1 s on 4 vCPUs (AMD EPYC).", "Together these used 63 vCPU-hours."]}}